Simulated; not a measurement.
{"formula": "Ba3GeS5", "space_group": "Pnma", "property": "a calculation that gave no result", "of": "the gap's shift by zero-point motion and by warming, and its slope", "method": {"name": "the gap with temperature, starting from the crystal as relaxed in r²SCAN+rVV10", "program": "Our DFT code for the ground state", "settings": {"functional": "PBEsol"}, "in_general": "Second-order perturbation theory (Allen, Heine and Cardona, non-adiabatic) shifts the ground state's band edges by PBEsol's or r²SCAN's harmonic phonons, corrected for long polar waves. Thermal expansion comes from a learned potential, which relaxes the crystal itself, and its effect from the ground state's method. Anharmonicity, spin–orbit coupling and excitons are omitted. PBE's zero-point shifts mostly lie within 25% of measured ones (Miglio and others, 2020), and slopes are usually too gentle. A run that names no functional takes r²SCAN where the tool allows that for the crystal, and otherwise PBEsol. In our tests on 15 crystals, r²SCAN's zero-point shifts were 40% over measured ones at the median. PBEsol's shifts are ABINIT's or Quantum ESPRESSO 7.5's, with our own pseudopotentials. r²SCAN's are VASP's, from displaced supercells. Our scripts join the sums and work out α, the expansion, supercells' force constants and, outside ABINIT, the longest waves."}, "notes": ["Its times may leave out other runs that it had begun."], "structure": {"cell": {"a": 12.001, "b": 9.564, "c": 8.599}, "sites": [["Ba", "4c", 0.0203, 0.25, 0.1128], ["Ba", "8d", 0.182, 0.0179, 0.5761], ["Ge", "4c", 0.4008, 0.25, 0.8054], ["S", "4c", 0.2188, 0.25, 0.8493], ["S", "4c", 0.2657, 0.25, 0.3182], ["S", "4c", 0.4988, 0.25, 0.0201], ["S", "8d", 0.0557, 0.5593, 0.1801]], "relaxed_in": "r²SCAN+rVV10", "starting_structure": "a measured one from the Crystallography Open Database"}, "notes_on_the_results": {"notes": ["On the meshes that this cell's shape and symmetry call for, the gap with temperature could outlast the 20 hours that a run is given here."]}}